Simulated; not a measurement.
{"formula": "Bi2ZnO6", "space_group": "P-31m", "property": "band gap under pressure", "method": {"name": "r²SCAN, from cells of slightly less and more volume with the shape and atoms relaxed, at 0 K", "program": "dft", "known_error": "In our tests of r²SCAN on nine mostly stiff crystals without moments, the gap's dE/d ln V was on average 1.0 eV from the measured one and its dE/dP 7 meV per GPa, though a soft crystal's error per GPa can be many times that."}, "notes": ["The slopes leave out spin–orbit coupling, which can change them.", "The remaining notes are on the crystal's structure and ground state.", "The gap of an oxide of Zn, Cd, In or tetravalent Sn in r²SCAN is often half the real one."], "caution": "The crystal's structure or ground state is in some doubt; see the notes after the results.", "values": {"gap_slope_with_pressure_meV_per_GPa": 18.3, "gap_slope_with_log_volume_eV": -2.08, "least_direct_gap_slope_with_log_volume_eV": -1.7, "hydrostatic_bulk_modulus_GPa": 113}, "structure": {"cell": {"a": 5.451, "c": 4.469}, "sites": [["Bi", "2c", "1/3", "2/3", 0], ["Zn", "1b", 0, 0, 0.5], ["O", "6k", 0.3397, 0, 0.2492]], "relaxed_in": "r²SCAN", "starting_structure": "a calculated one from the Alexandria database"}, "ground_state": {"method": "r²SCAN", "program": "dft", "energy_above_hull_meV_per_atom": 162, "band_gap_eV": 0.12, "band_gap_with_spin_orbit_eV": 0.16, "magnetic_order": "none"}, "notes_on_the_results": {"notes": ["With 1% less and more volume (steps of 0.01 in ln V), and the shape and atoms relaxed, the pressure changes by +1.16 and −1.11 GPa, which is a bulk modulus of 113 GPa. Each 1% of volume changes a by 0.18% and c by 0.64%.", "The r²SCAN gap changes by +21 meV when squeezed and by −21 meV when stretched, so dE/d ln V is −2.08 eV and dE/dP is 18.3 meV per GPa.", "The least direct gap changes by +17 meV when squeezed and by −17 meV when stretched, so its dE/d ln V is −1.70 eV and its dE/dP is 15.0 meV per GPa.", "The remaining notes are on the crystal's structure and ground state.", "Another structure of this formula, one built by analogy with a form of Bi₂MgO₆, in space group P4_2/mnm, lies 114 meV per atom below the crystal."]}, "run_times": {"this_property": ["r²SCAN relaxation in a fixed cell, 5 runs (9 atoms, 441 k-points): from 6 s (1 step) to 9 s (3 steps) on 16 vCPUs (AMD EPYC), summing to 36 s.", "r²SCAN single point with band energies, 3 runs (9 atoms, 252 k-points, bands at 140 k-points): 10 to 11 s each on 4 vCPUs (AMD EPYC), summing to 32 s.", "Together these used 12 vCPU-minutes."]}}